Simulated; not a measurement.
{"formula": "Sr3GeO", "space_group": "Pnma", "property": "electronic permittivity and Born charges", "method": {"name": "HSE06 perturbation theory, with the ions held, on the structure from r²SCAN+rVV10", "program": "dft", "known_error": "In our tests of HSE06 on 19 crystals without moments, the electronic permittivity was typically 2% from the measured one, and at worst 35% too low."}, "notes": ["The structure's stability wasn't tested in HSE06."], "caution": "Some of these results are doubtful; see the notes after them.", "values": {"electronic_permittivity": null, "refractive_index": null, "principal_refractive_indices": null, "birefringence": null, "reflectance_below_the_gap": null, "electronic_polarisability_Å3_per_formula_unit": null, "electronic_permittivity_tensor": null, "born_charges_e": null}, "structure": {"cell": {"a": 7.109, "b": 10.06, "c": 7.109}, "sites": [["Sr", "4c", 0.0073, 0.25, 0.0575], ["Sr", "8d", 0.2234, 0.0297, 0.7231], ["Ge", "4c", 0.4805, 0.25, -0.0046], ["O", "4a", 0, 0, 0]], "relaxed_in": "r²SCAN+rVV10", "starting_structure": "a measured one from the Crystallography Open Database"}, "ground_state": {"method": "r²SCAN+rVV10", "program": "dft", "energy_above_hull_meV_per_atom": 0, "magnetic_order": "none"}, "notes_on_the_results": {"notes": ["The numbers that follow are only as calculated, and are too unsure to count as results. The response to a field didn't converge with the k-points of our usual mesh, and no finer one was run.", "Electronic permittivity ε∞, with the ions held: 10.09 along a, 10.22 along b and 10.18 along c, with a mean of 10.16. Well below the gap and above the vibrations, the mean gives a refractive index of 3.188, and the birefringence is 0.020.", "Born charges in e, as means over directions: Sr1 +2.28 (principal values +1.85, +2.37 and +2.61), Sr2 +2.30 (principal values +1.81, +2.48 and +2.61), Ge −3.74, O −3.15.", "Where the gap without exact exchange is narrow or closed, as it is here, HSE06's electronic permittivity can be far off.", "The remaining notes are on the crystal's structure and ground state.", "At its size, the gap in r²SCAN+rVV10 is typically 20 to 40% too narrow, by our tests, and can be under half the real one."]}, "run_times": {"this_property": ["HSE06 single point (20 atoms, 3×3×3 k-mesh): 2.4 min on 16 vCPUs (AMD EPYC).", "HSE06 DFPT permittivity and Born charges with their ground state (20 atoms, 3×3×3 k-mesh): 4.4 h on 16 vCPUs (Intel Xeon).", "Together these used 71 vCPU-hours."]}}